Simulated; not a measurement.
{"formula": "SrPtGa2Si", "space_group": "Imm2", "property": "plasma frequency and Fermi velocity", "method": {"name": "r²SCAN", "program": "The DFT code and BoltzTraP2 26.3.1", "known_error": "In our tests on 28 metals, its plasma frequencies missed the measured ones by 13% in the median and were mostly too high, most of all in the magnets Fe and FeSn, at 1.7 and 2.6 times the measured."}, "notes": ["BoltzTraP2 interpolated the bands from 331 irreducible k-points. The sums over the Fermi surface are at 300 K, without spin–orbit coupling. The plasma frequency is Drude's, unscreened. All electrons are taken to have one mean free path λ, which isn't calculated. Correlations that make electrons heavier are left out."], "values": {"plasma_frequency_eV": 5.03, "rms_fermi_velocity_1e5_m_per_s": 7.66, "resistivity_times_mean_free_path_1e-16_ohm_m2": 15.6, "lowest_plasma_frequency_eV": 4.15, "highest_plasma_frequency_eV": 5.51, "resistivity_times_mean_free_path_along_best_axis_1e-16_ohm_m2": 13.3, "resistivity_times_mean_free_path_along_worst_axis_1e-16_ohm_m2": 21.5}, "structure": {"cell": {"a": 4.245, "b": 4.256, "c": 10.68}, "sites": [["Sr", "2a", 0, 0, 0], ["Pt", "2b", 0, 0.5, 0.259], ["Ga", "2a", 0, 0, 0.6152], ["Ga", "2b", 0, 0.5, 0.7481], ["Si", "2a", 0, 0, 0.376]], "relaxed_in": "r²SCAN", "starting_structure": "a calculated one from the Alexandria database"}, "ground_state": {"method": "r²SCAN", "program": "dft", "energy_above_hull_meV_per_atom": 78, "magnetic_order": "none"}, "notes_on_the_results": {"notes": ["The plasma frequency is 5.51 eV along b, 5.33 along a and 4.15 along c, with a root mean square of 5.03. On their own k-mesh, these sums have 0.32 states per eV and atom at the Fermi level.", "The resistivity times λ is 13.3 × 10⁻¹⁶ Ω m² along b, 14.3 along a and 21.5 along c, with a harmonic mean of 15.6."]}, "run_times": {"this_property": ["r²SCAN single point with band energies, 3 runs (5 atoms, 480 k-points): from 18 s (bands at 152 k-points) to 25 s (bands at 320 k-points) on 4 vCPUs (AMD EPYC), summing to 65 s.", "BoltzTraP2, band interpolation and Boltzmann transport, 2 runs (5 atoms, 3 bands): 12 s (152 irreducible k-points) and 12 s (331 irreducible k-points) on 4 vCPUs (AMD EPYC).", "Together these used 5.9 vCPU-minutes."]}}